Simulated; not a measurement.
{"formula": "CaSi2O5", "space_group": "P-1", "property": "barrier to an ion's migration", "of": {"ion": "Ca", "charge": 2, "mechanism": "vacancy", "path": "the easiest"}, "method": {"name": "HSE06 in a supercell, on paths from nudged elastic bands in the learned potential PET-MAD", "program": "The DFT code, with UPET 0.3.1 and ASE 3.30 for the paths"}, "notes": ["The barrier is the least energy, above the lowest form of one isolated vacancy, at which the hops that were found join into an endless path. The energy to make the vacancy, its binding to other defects, and zero-point motion are left out.", "The supercell has 64 atoms and repeats every 8.4 Å, with the crystal's lattice held. The vacancy is made by removing Ca²⁺, against a uniform background charge, so no polaron goes with it. The lattice is r²SCAN's, and HSE06's own could give another barrier. The potential has no notion of charge, so its own energies may be those of another charge.", "The potential's own figures and the size corrections come from structures that the learned potential PET-MAD relaxed and DFT didn't. The potential was trained on r²SCAN, and has no notion of charge.", "Each energy has its own size correction, for the strain between the defect and its periodic copies, which the potential finds in a cell of 320 atoms. By a sum over point charges, the charge's interaction with its copies makes the barrier too high by about 1.6 eV divided by the static permittivity, which wasn't calculated.", "HSE06 samples the supercell's whole zone with one special k-point.", "An element's sites are numbered in the order in which the structure lists them.", "The search follows a limited number of forms and hops, and can miss a lower path.", "Fixed settings of the search for hops, unless a run says otherwise: BFGS relaxes the defect's forms to 0.015 eV/Å or for 150 steps, whichever comes first. Each hop is first relaxed halfway along, in up to 5 of the roomiest ways past the atoms in between. Only hops that may bear on a barrier, and a few more, get a band, by one of those ways. Another way gets one only if its middle lies below that band's top, so a lower way can be missed. A band starts with 5 to 9 images between its ends, and has springs of 1 eV/Å² and the improved tangent. FIRE moves it to 0.3 eV/Å or for 25 steps, and then, with its top image climbing and looser limits for the others, to 0.04 eV/Å or for 80 steps. A band that passes a resting place is split there. A top image that hasn't settled is then moved on its own, by BFGS. A hop is given up if its ends relax to other places, if over 0.12 eV/Å is left on its top image, or if an atom jumps over 2.2 Å between images. In a larger cell BFGS relaxes each form and saddle to 0.01 eV/Å or for 110 steps, with a saddle kept from moving along its band. Any band still running 120 minutes into the search is stopped, and so is any relaxation at 180 minutes.", "Fixed settings of DFT's correction of a hop: it takes up to 10 quasi-Newton steps, which start from the potential's force constants and move no atom over 0.2 Å. They end once the next is predicted to change the energy by under 0.02 eV, or 0.06 after the last that is allowed, and that change is added. A saddle whose first forces reach 0.15 eV/Å (rms) is also tested by a step off it, if any step is left. HSE06 takes its own such steps after the semilocal functional's, from that one's geometry and force constants wherever it has settled the cell.", "The remaining notes are on the crystal's structure and ground state.", "The measured crystal that matches it was made under high pressure, and may be only metastable at normal pressure.", "The gap in r²SCAN is typically 20 to 30% too narrow, by our tests."], "caution": "Some of these results are doubtful; see the notes after them.", "structure": {"cell": {"a": 6.52, "b": 7.243, "c": 7.55, "alpha": 69.52, "beta": 81.62, "gamma": 84.79}, "sites": [["Ca", "2i", 0.113, 0.5291, 0.2134], ["Ca", "2i", 0.318, 0.9587, 0.3202], ["Si", "1a", 0, 0, 0], ["Si", "1h", 0.5, 0.5, 0.5], ["Si", "2i", 0.1581, 0.1841, 0.5785], ["Si", "2i", 0.3, 0.7468, 0.778], ["Si", "2i", 0.3739, 0.3015, 0.93], ["O", "2i", 0.025, 0.8477, 0.2417], ["O", "2i", 0.0696, 0.199, 0.387], ["O", "2i", 0.1204, 0.8054, 0.9339], ["O", "2i", 0.2167, 0.496, 0.9002], ["O", "2i", 0.2496, 0.3998, 0.5386], ["O", "2i", 0.2537, 0.1002, 0.9853], ["O", "2i", 0.3263, 0.9985, 0.6338], ["O", "2i", 0.3846, 0.6893, 0.5809], ["O", "2i", 0.4499, 0.6573, 0.2554], ["O", "2i", 0.4779, 0.2761, 0.1231]], "relaxed_in": "r²SCAN", "starting_structure": "a measured one from the Crystallography Open Database"}, "values": {"barrier_eV": 3.02, "path_crosses_the_crystal": "along c", "hops_calculated_in_DFT": [{"between": "Ca1 and Ca1", "length_Å": 3.9, "saddle_above_the_lowest_form_eV": 2.81}, {"between": "Ca1 and Ca1", "length_Å": 4.25, "saddle_above_the_lowest_form_eV": 3.02}, {"between": "Ca2 and Ca1", "length_Å": 3.87, "saddle_above_the_lowest_form_eV": 3.05}, {"between": "Ca2 and Ca1", "length_Å": 4.06, "saddle_above_the_lowest_form_eV": 3.06}], "energy_above_the_lowest_form_eV": {"Ca2": 0.0, "Ca1": 0.07}, "neighbours_of_the_moving_ion": {"at_the_limiting_saddle": "4 O at 2.09 to 2.40 Å and 2 Si at 2.49 to 2.67 Å", "nearest_other_atom_there": "O at 2.63 Å", "nearest_O_there_had_they_not_moved": "1.60 to 2.39 Å", "nearest_O_when_it_is_on_its_lattice_site": "7 at 2.31 to 2.56 Å"}, "size_correction_in_the_barrier_eV": -0.03, "by_the_learned_potential_alone": {"barrier_eV": 3.02, "energies_along_the_limiting_hop_without_size_correction_eV": [0.0, 0.55, 1.76, 2.76, 3.15, 2.71, 1.63, 0.54, 0.01], "limiting_hop_bows_by_Å": 0.5}}, "ground_state": {"method": "r²SCAN", "program": "dft", "energy_above_hull_meV_per_atom": 62, "magnetic_order": "none"}, "notes_on_the_results": {"notes": ["As the potential relaxes it, without DFT, the vacancy is lowest at Ca1. It is 0.01 eV higher at Ca2.", "For comparison, r²SCAN by the DFT code puts the limiting saddle 3.18 eV above the same form of the vacancy, with the same correction for the cell's size, where HSE06 has 3.02.", "On the vacancy as r²SCAN had relaxed it, HSE06 found forces of 0.08 eV/Å (rms), for which the change from relaxing, under 0.02 eV, was only estimated. On the saddle as r²SCAN had relaxed it, HSE06 found forces of 0.09 eV/Å (rms), and took 1 step, which moved atoms by up to 0.06 Å.", "Of 13 candidate hops, the potential has a finished band for 6. With no correction for the cell's size, it has the limiting hop's top at 3.15 eV. The lowest hops that this calculation left to the potential are one from Ca2 to Ca1, of 4.80 Å, with its top at 4.27 eV; one from Ca2 to Ca2, of 4.93 Å, at 4.31 eV.", "HSE06's barrier was sought only for the easiest path. In the semilocal functional, the easiest path takes 3.18 eV, and joining hops into one network in all three directions takes 5.07 eV, by a calculation that rests partly on structures which only the potential relaxed.", "The potential's own barrier is rough, as any over 3 eV is, since a potential learns few cells that are so squeezed.", "In the supercell the potential has 3.15 eV for the saddle that limits its own easiest path, and on the same structures, with no atom moved, a second potential, PET-OMat, has 3.14 eV."]}, "run_times": {"this_property": ["HSE06 single point, 10 runs: from 11 s (32 atoms, 12 k-points) to 24 s (63 atoms, 1 k-point, charged cell) on 16 vCPUs (AMD EPYC), summing to 3.3 min.", "r²SCAN single point, 25 runs: from 10 s (32 atoms, 12 k-points) to 16 s (63 atoms, 1 k-point, charged cell) on 4 vCPUs (AMD EPYC), summing to 5.3 min.", "The learned potential PET-MAD, relaxations and nudged elastic bands for a vacancy's hops, then single points of the smaller cell in PET-OMat (63 atoms, at least 6 paths, minima and saddles relaxed again with 319 atoms): 5.3 min on 16 vCPUs (AMD EPYC).", "The learned potential PET-MAD, finite-difference Hessian to precondition DFT's steps, 6 runs (63 atoms): 54 to 69 s each on 4 vCPUs, summing to 6.1 min.", "Together these used 3.1 vCPU-hours."]}}